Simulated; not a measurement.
{"formula": "C10H14Br2ClN", "space_group": "P-1", "property": "band gap", "method": {"name": "HSE06, without phonons or spin–orbit coupling, but for the values that name the coupling", "program": "dft", "known_error": "In our tests on crystals of molecules or rare-gas atoms, HSE06's gap was 2 to 4.6 eV narrower than our G₀W₀'s and 3.8 narrower than one measured band gap, though 0.3 above one edge of absorption."}, "notes": ["HSE06's band edges were sought on its k-mesh, at points where the ground state's bands lie at or near their edges, and where its own levels pointed to a narrower gap. So a place that symmetry doesn't fix is usually taken from those bands, and is only rough.", "Coordinates of k are in the reciprocal axes of the conventional cell."], "caution": "The crystal's structure or ground state is in some doubt; see the notes after the results.", "values": {"band_gap_eV": 4.69, "gap_type": "indirect", "valence_top_at": "near k = (0.34, 0.51, 0.02)", "conduction_bottom_at": "Γ", "least_direct_gap_eV": 4.86, "least_direct_gap_at": "near k = (0.39, 0.39, 0.12)", "band_gap_with_spin_orbit_eV": 4.69}, "structure": {"cell": {"a": 5.09, "b": 8.833, "c": 13.283, "alpha": 83.34, "beta": 84.27, "gamma": 86.41}, "sites": [["C", "2i", 0.0436, 0.0392, 0.3288], ["C", "2i", -0.057, 0.2959, 0.9145], ["C", "2i", 0.0346, 0.1778, 0.3686], ["C", "2i", 0.0865, 0.8601, 0.12], ["C", "2i", 0.1312, 0.2874, 0.9973], ["C", "2i", 0.2505, 0.8542, 0.2109], ["C", "2i", 0.2394, 1.0057, 0.2523], ["C", "2i", 0.2158, 0.288, 0.3324], ["C", "2i", 0.4126, 0.1178, 0.2121], ["C", "2i", 0.3971, 0.2575, 0.2508], ["H", "2i", 0.057, 0.2146, 0.065], ["H", "2i", 0.1717, 0.7693, 0.271], ["H", "2i", 0.2317, 0.3981, 0.4606], ["H", "2i", 0.0145, 0.3725, 0.8478], ["H", "2i", 0.0986, 0.0449, 0.6412], ["H", "2i", 0.1732, 0.9374, 0.0563], ["H", "2i", 0.1108, 0.0896, 0.8585], ["H", "2i", 0.0458, 0.4977, 0.3743], ["H", "2i", 0.2508, 0.6554, 0.0584], ["H", "2i", 0.3261, 0.2392, -0.0288], ["H", "2i", 0.159, 0.3992, 1.0211], ["H", "2i", 0.4558, 0.8175, 0.1896], ["H", "2i", 0.3814, 0.4892, 0.3564], ["H", "2i", 0.5596, 0.0976, 0.1496], ["N", "2i", 0.2182, 0.4259, 0.3817], ["Br", "2i", 0.2348, 0.7809, 0.5278], ["Br", "2i", 0.3749, 0.5908, 0.8117], ["Cl", "2i", 0.2837, 0.3524, 0.6159]], "relaxed_in": "r²SCAN+rVV10", "starting_structure": "a measured one from the Crystallography Open Database"}, "ground_state": {"method": "r²SCAN+rVV10", "program": "dft", "energy_above_hull_meV_per_atom": 129, "band_gap_eV": 3.91, "magnetic_order": "none"}, "notes_on_the_results": {"notes": ["Spin–orbit coupling doesn't change the gap in r²SCAN on this structure, and so is taken not to change HSE06's.", "The remaining notes are on the crystal's structure and ground state.", "The crystal's relaxation moved far from the starting structure.", "Its volume ends 9% smaller and its cell's c ends 11% shorter than in the measured structure from which it began. The calculation leaves out thermal and zero-point expansion."]}, "run_times": {"this_property": ["HSE06 single point with band energies (56 atoms, 12 k-points, bands at 8 k-points): 25 s on 32 vCPUs (Intel Xeon).", "r²SCAN single point, 2 runs (56 atoms): 9 s (20 k-points) and 21 s (84 k-points) on 16 vCPUs (Intel Xeon).", "r²SCAN single point with band energies, 3 runs (56 atoms, 20 k-points): from 12 s (bands at 17 k-points) to 24 s (bands at 42 k-points) on 16 vCPUs (Intel Xeon), summing to 60 s.", "r²SCAN+SOC single point with band energies (56 atoms, 20 k-points, with a search for the band edges over many further k-points): 19 s on 16 vCPUs (AMD EPYC).", "Together these used 42 vCPU-minutes.", "Of these, the runs added for a study of the band edges with spin–orbit coupling (methods run: r²SCAN, r²SCAN+SOC) used 29 vCPU-minutes.", "A calculation may also rest on runs that weren't added for it."]}}